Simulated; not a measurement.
{"formula": "CaGa5", "space_group": "Immm", "property": "relaxed structure and formation energy", "method": {"name": "r²SCAN", "program": "dft", "known_error": "On alloys and other crystals with few anions or none in our tests, it missed measured formation enthalpies by 0.05 eV per atom and volumes by 1.5% on average. Its competing phases and elements may have used any of our builds. Put on one zero, their energies agreed within 0.13 meV per atom in nine of ten, but about one magnetic run in fifty ended in another state."}, "notes": ["A learned potential took the relaxation's first steps, and DFT finished it. No distortion of lower symmetry was looked for, except any that an order of spins or orbitals brings, so the crystal may be unstable against one.", "The hull is built from a list of measured and predicted phases of these elements, in the same method. Most of those were relaxed by a learned potential and then loosely by DFT, which in a few left the potential's cell as it was.", "The states at the Fermi level are averaged over about 0.1 eV.", "A label such as Ga1 counts that element's sites, in the structure's order.", "The formation energy is relative to fcc Ca and α-Ga."], "structure": {"cell": {"a": 4.17, "b": 6.975, "c": 8.176}, "sites": [["Ca", "2a", 0, 0, 0], ["Ga", "2d", 0.5, 0, 0.5], ["Ga", "8l", 0, 0.1951, 0.338]], "relaxed_in": "r²SCAN", "before_relaxation": {"source": "a calculated one from the Alexandria database", "space_group": "Immm", "cell": {"a": 4.212, "b": 7.03, "c": 8.346}, "sites": [["Ca", "2a", 0, 0, 0], ["Ga", "2d", 0.5, 0, 0.5], ["Ga", "8l", 0, 0.1958, 0.3382]]}}, "values": {"formation_energy_eV_per_atom": -0.256, "energy_above_hull_meV_per_atom": 95, "cohesive_energy_eV_per_atom": 2.97, "band_gap_eV": 0.0, "states_at_fermi_level_per_eV_per_atom": 0.29, "unenhanced_sommerfeld_coefficient_mJ_per_K2_per_mol_of_atoms": 0.69, "density_g_per_cm3": 5.43, "volume_Å3_per_atom": 19.82, "magnetic_order": "none", "dimensions_of_bonding": 3, "is_polar": false, "nearest_neighbours_Å": {"Ga–Ga": 2.65, "Ca–Ga": 3.08}, "neighbours": {"Ca": "14 Ga (4 at 3.08, 8 at 3.26 and 2 at 3.49 Å)", "Ga1": "8 Ga at 2.82 Å and 2 Ca at 3.49 Å", "Ga2": "6 Ga (3 at 2.65, 1 at 2.72 and 2 at 2.82 Å) and 3 Ca (1 at 3.08 and 2 at 3.26 Å)"}, "lowest_mixture_of_other_formulas": [{"formula": "CaGa4", "space_group": "I4/mmm", "share_of_atoms": 0.833, "formation_energy_eV_per_atom": -0.422, "structure_is_from": "the Materials Project"}, {"formula": "Ga", "share_of_atoms": 0.167}], "energy_above_that_mixture_meV_per_atom": 95}, "notes_on_the_results": {"notes": ["Another structure of this formula, one built by analogy with a form of YbGa₅, in space group I4/mmm, lies 85 meV per atom below the crystal. That structure has a formation energy of −0.342 eV per atom and 19.8 Å³ per atom, and is listed with 12 atoms in its primitive cell. On its own mesh of k-points, that structure's gap is zero in r²SCAN.", "No moments survive from a start with parallel spins."]}, "run_times": {"relaxation_and_ground_state": ["The learned potential PET-MAD, first guess at the structure, which DFT may not use (6 atoms): 12 s on 4 vCPUs (AMD EPYC).", "r²SCAN single point, 4 runs (6 atoms): from 8 s (288 k-points, spin-polarised, light settings) to 31 s (720 k-points) on 4 vCPUs (Intel Xeon), summing to 61 s.", "r²SCAN relaxation (6 atoms, 360 k-points, 5 steps): 45 s on 4 vCPUs (Intel Xeon).", "r²SCAN relaxation (6 atoms, 720 k-points, 5 steps): 20 s on 16 vCPUs (Intel Xeon).", "r²SCAN single point with band energies (6 atoms, 360 k-points, bands at 300 k-points): 18 s on 16 vCPUs (Intel Xeon).", "Together these used 18 vCPU-minutes."]}}